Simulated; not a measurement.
{"formula": "Pa2H4Te3", "space_group": "C2/m", "property": "effective masses", "method": {"name": "r²SCAN without spin–orbit coupling or phonons, as the bare bands' conductivity masses, averaged over each edge's carriers at 300 K", "program": "The DFT code and BoltzTraP2 26.3.1"}, "notes": ["A carrier's mass is the harmonic mean over directions.", "The distance to the next band is the least at one k-point, among the states within 0.1 eV of the edge.", "In reality an actinide's 5f bands are much changed by spin–orbit coupling and by correlation, which are left out, so the figures for any edge that is made of them are only a rough guide.", "Coordinates of k are in the reciprocal axes of the conventional cell.", "The remaining notes are on the crystal's structure and ground state.", "Few compounds of Pa have been made, so a missing competing phase is likelier than usual.", "With spin–orbit coupling a gap in r²SCAN is usually too narrow, so it needn't be nearer the real one than the gap without."], "caution": "Some of these results are doubtful; see the notes after them.", "structure": {"cell": {"a": 9.971, "b": 3.854, "c": 8.027, "beta": 98.65}, "sites": [["Pa", "4i", 0.3109, 0, 0.2111], ["H", "4i", 0.1182, 0, 0.6986], ["H", "4i", 0.2657, 0, 0.9289], ["Te", "2a", 0, 0, 0], ["Te", "4i", 0.3789, 0, 0.6216]], "relaxed_in": "r²SCAN", "starting_structure": "a calculated one from the Alexandria database"}, "values": {"electron_mass_mₑ": 7.6, "electron_masses_by_direction_mₑ": {"at 10° from the normal to the ab plane": 6.2, "at 10° from a": 7.9, "along b": 9.4}, "electron_density_of_states_mass_mₑ": 17, "effective_density_of_conduction_states_at_300_K_per_cm3": 1.7e+21, "conduction_bottom_at": "near k = (0.41, 0.44, −0.31)", "distance_to_the_next_conduction_band_eV": 0.01, "hole_mass_mₑ": 1.1, "hole_masses_by_direction_mₑ": {"at 20° from the normal to the ab plane": 0.76, "along b": 1.1, "at 15° from [10−1]": 2.7}, "hole_density_of_states_mass_mₑ": 2.9, "effective_density_of_valence_states_at_300_K_per_cm3": 1.2e+20, "valence_top_at": "near k = (0.58, 0, −0.4)", "distance_to_the_next_valence_band_eV": 0.0}, "ground_state": {"method": "r²SCAN", "program": "dft", "energy_above_hull_meV_per_atom": 78, "magnetic_order": "none"}, "notes_on_the_results": {"notes": ["HSE06 puts the conduction bottom at zone-boundary point k = (0, 0, 0.5), so the electrons' masses may differ from these.", "HSE06 puts the valence top at zone-boundary point k = (1, 0, −0.5), so the holes' masses may differ from these.", "With spin–orbit coupling the conduction bottom is at Γ, so the electrons' masses may differ from these.", "The remaining notes are on the crystal's structure and ground state.", "Without spin–orbit coupling, a narrow gap in r²SCAN of a compound of Sb, Te, Hg or Tl can be too wide as well as too narrow."], "on_the_method": {"known_error": "We have no test on bands as narrow as its electrons', whose masses depend strongly on the functional, and whose real carriers often hop as small polarons."}}, "run_times": {"this_property": ["r²SCAN single point with band energies, 5 runs (9 atoms, 160 k-points): from 8 s (bands at 121 k-points) to 15 s (bands at 264 k-points) on 16 vCPUs (Intel Xeon), summing to 58 s.", "r²SCAN single point with band energies (9 atoms, 160 k-points, bands at 2 k-points): 16 s on 4 vCPUs (Intel Xeon).", "BoltzTraP2, band interpolation and Boltzmann transport (9 atoms, 10 bands, 631 irreducible k-points): 14 s on 4 vCPUs (AMD EPYC).", "Together these used 17 vCPU-minutes."]}}